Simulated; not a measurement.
{"title": "Dissociative adsorption, on bare α-Al₂O₃(0001): ZrCl₄ dissociates at its bond to Cl", "sort": "dissociative adsorption", "process": "Steps of this sort occur in chemical vapour and atomic layer deposition. These molecules and this surface are one of many combinations that were calculated for comparison, and need not be a working process.", "equation": "ZrCl₄ → ZrCl₃* + Cl*", "notation": "A star marks what is bound to the surface.", "surface": "bare α-Al₂O₃(0001)", "molecules": ["ZrCl₄, zirconium tetrachloride"], "series": [{"series": "on several surfaces: ZrCl₄ dissociates at its bond to Cl", "what_changes": "the surface", "here": "bare α-Al₂O₃(0001)"}, {"series": "on bare α-Al₂O₃(0001): MCl₄ dissociates at its bond to Cl", "what_changes": "the central atom M", "here": "Zr"}, {"series": "on bare α-Al₂O₃(0001): ZrL₄ dissociates at its bond to L", "what_changes": "the ligand L", "here": "Cl"}], "method": {"slab": "The slab was cut from the bulk crystal, with 4 Al–O₃–Al layers, of which the lowest is held. Its back is bare and relaxed. The cell has r²SCAN+rVV10's own lattice constants. For this record DFT relaxed all but the 35 held atoms of the slab's 140 (Al₅₆O₈₄), in a periodic cell of 12.58 by 12.58 Å at 120° (1.37 nm²) that is 22.5 Å high. Any DFT that went into making the slab beforehand, as for its lattice constants, was done in our DFT code, another plane-wave PAW code.", "dft": "Plane-wave PAW DFT in VASP 6.6.1, with a cutoff of 500 eV, the Γ point alone, Gaussian smearing of 0.01 eV and a dipole correction. Each gas is one molecule in a box, at the same cutoff. The PAW datasets are VASP's Al, Cl_h, O_GW_new and Zr_sv_GW, whose projectors are applied in real space on slabs. Structures were converged on r²SCAN+rVV10's own forces, to 0.03 eV/Å unless a doubt says otherwise, by our optimiser, in which a learned potential only chooses the next point. Each energy is then a single point from a fresh start, with its total moment held at a whole number. Where a closed shell on a slab had orbitals that polarise easily, or a narrow gap, a start with opposed moments was tried too, and a triplet if that won, if the gap was narrow or, in r²SCAN+rVV10, if one atom had filled and empty levels close together. A molecule with a small gap was tried at other total moments. Other methods began from r²SCAN+rVV10's moments, and on a slab kept an open shell's total. The lowest state is given, and that search can miss a lower one. The values in HSE06-D3(BJ), rev-vdW-DF2 and RPBE are such single points on r²SCAN+rVV10's structures, and not those methods' own minima or saddles. RPBE has no dispersion term, so can put a state that dispersion binds, as it does a large adsorbed molecule, far too high. Short launches in RPBE start each run, seed its spins, and print the charges of r²SCAN+rVV10's orbitals, which they then hold still. Their energies and forces, of which VASP can warn, aren't used.", "search": "Paths were searched with the potential PET-MAD (PET-MAD-S 1.6, learned from r²SCAN without spin), with D3(BJ) added. From 6 choices of reacting atoms it relaxed 209 poses with the bonds half made, tried to climb from 32 of them to saddles, and drove the bonds from 20 other starts, and found 22 paths, repeats included. The choices were of these sorts: with the molecule's Zr brought to an O atom bonded to three Al, and its Cl to an Al atom bonded to three O, across the bond between those; with the molecule's Zr brought to an O atom bonded to three Al, and its Cl to an Al atom bonded to three O. A second learned potential made 157 further searches for saddles and relaxed 200 poses of the adsorbed gas. 4 of the lowest paths were then tried in DFT. The record gives one that runs downhill from the gas if there is one, and otherwise the lowest, preferring those without side reactions. Each saddle has a negative curvature in DFT, and was followed down on both sides. A lower path, or another reaction altogether, may exist. Any barrier between the gas and the path's start wasn't searched for in DFT.", "zero_point_terms": "They are harmonic, from the vibrations of 11 atoms at and around the reacting bonds, with all the others held. Each is for r²SCAN+rVV10's own states, and needn't suit a method whose value is between others. DFT's are from central differences of 0.03 Å, which soften the turning of an X–H, so that a free H₂'s or HF's reads up to about 200i cm⁻¹. "}, "known_errors": ["This sort of step missed our check against measurements. Against 2 measured activation energies of water's and methanol's sticking on Si(001), with zero-point terms added, r²SCAN+rVV10 was off by 0.45 eV on average (123% of their mean size), and too low in each. On the same structures the error was 0.27 eV (74%) in HSE06-D3(BJ), 0.33 eV (92%) in rev-vdW-DF2, 0.15 eV (40%) in RPBE. An apparent activation energy of sticking is only a rough measure of the saddle's energy from the gas. No precursor was checked. These checks, and any counts of repeated searches, are from calculations in our DFT code, another code. On our DFT code's structures for 81 cases, VASP's barriers and energies differed from that code's by a mean 0.016 eV in r²SCAN+rVV10 (1.4% of their mean size), by 0.009 eV or less in HSE06-D3(BJ) and RPBE (under 1%), and by 0.031 eV in rev-vdW-DF2 (3%). In the 38 quickest of 64 cases that were repeated whole, r²SCAN+rVV10's values differed by a median 0.013 eV (1%). But three of those searches ended with another path or site, and had values up to fourfold, or 1.5 eV, apart.", "In 97 random steps of this kind, searched with one potential, a second search with twice the tries found a path more than 0.1 eV lower, or one with no barrier, in 16, where barriers averaged 0.9 eV. Three slower ones hadn't ended, and neither search can find a mechanism that wasn't among its routes.", "In our DFT code, a finer k-mesh moved barriers and reaction energies by under 0.01 eV on average (under 1%), and by 0.17 eV at most.", "Energies are electronic ones, extrapolated to no smearing, with no zero-point, thermal or entropy terms and no spin–orbit coupling. They hold for this slab and coverage, and the slab's size wasn't varied for this case."], "reacting_bonds": {"site_and_mechanism": "with the molecule's Zr brought to an O atom bonded to three Al, and its Cl to an Al atom bonded to three O, across the bond between those", "bonds_to_form": ["Zr141–O125", "Cl142–Al138"], "bonds_to_break": ["Zr141–Cl142"], "bonds_free_to_break_or_stay": ["O125–Al138"]}, "outcome": "One saddle was found on the path.", "values": [{"quantity": "barrier", "definition": "The energy of the saddle less that of the path's start.", "eV": {"r²SCAN+rVV10": 0.3, "HSE06-D3(BJ)": 0.3, "rev-vdW-DF2": 0.26, "RPBE": 0.11}, "agreement": "The slab's 3 methods with dispersion span 0.04 eV, or 13% of r²SCAN+rVV10's value.", "zero_point_term_to_add_eV": {"r²SCAN+rVV10": -0.02}}, {"quantity": "saddle's energy from the gas", "definition": "The energy of the saddle less that of the reactants apart. It's negative where the saddle lies below the gas's level.", "eV": {"r²SCAN+rVV10": -4.13, "HSE06-D3(BJ)": -4.37, "rev-vdW-DF2": -3.82, "RPBE": -2.37}, "agreement": "The slab's 3 methods with dispersion agree on the sign, and span 0.55 eV, or 13% of r²SCAN+rVV10's value. RPBE, without dispersion, has the same sign as r²SCAN+rVV10.", "zero_point_term_to_add_eV": {"r²SCAN+rVV10": 0.02}}, {"quantity": "reverse barrier", "definition": "The energy of the saddle less that of the path's end.", "eV": {"r²SCAN+rVV10": 0.01, "HSE06-D3(BJ)": 0.02, "rev-vdW-DF2": 0.02, "RPBE": 0.04}, "agreement": "The slab's 3 methods with dispersion span 0.01 eV.", "zero_point_term_to_add_eV": {"r²SCAN+rVV10": 0.0}}, {"quantity": "adsorption energy", "definition": "The energy of the path's start less that of the reactants apart. It's negative where the gas binds, before it reacts. Places near the reacting sites were searched, and DFT also began from the lowest pose of a separate search over the whole face.", "eV": {"r²SCAN+rVV10": -4.44, "HSE06-D3(BJ)": -4.67, "rev-vdW-DF2": -4.09, "RPBE": -2.48}, "agreement": "The slab's 3 methods with dispersion agree on the sign, and span 0.58 eV, or 13% of r²SCAN+rVV10's value. RPBE, without dispersion, has the same sign as r²SCAN+rVV10.", "zero_point_term_to_add_eV": {"r²SCAN+rVV10": 0.05}}, {"quantity": "reaction energy", "definition": "The energy of the path's end less that of the reactants apart. It's negative where the step releases energy. The product is the minimum in which this path ends, and may not be the lowest.", "eV": {"r²SCAN+rVV10": -4.14, "HSE06-D3(BJ)": -4.39, "rev-vdW-DF2": -3.84, "RPBE": -2.41}, "agreement": "The slab's 3 methods with dispersion agree on the sign, and span 0.55 eV, or 13% of r²SCAN+rVV10's value. RPBE, without dispersion, has the same sign as r²SCAN+rVV10.", "zero_point_term_to_add_eV": {"r²SCAN+rVV10": 0.02}}, {"quantity": "reaction energy to the lowest product found", "definition": "The same equation's energy, to the lowest product of a separate search over sites and conformers, which a learned potential proposed and DFT relaxed. No path to that product was calculated. This case's series take this value. Its route or site, before it relaxed: with the molecule's Zr brought to an O atom bonded to three Al, and its Cl to an Al atom bonded to three O. In it O125 is bonded to Al138, Al111 and Zr141; Al139 is bonded to O126, O130, O118 and Cl142; Zr141 is bonded to O129, O115, O125, Cl145, Cl143 and Cl144; Cl142 is bonded to Al139. The surface has also rebuilt (O82–Al138, O89–Al138 and O97–Al138 formed), which the value includes.", "eV": {"r²SCAN+rVV10": -4.55, "HSE06-D3(BJ)": -4.85, "rev-vdW-DF2": -4.2, "RPBE": -2.81}, "agreement": "The slab's 3 methods with dispersion agree on the sign, and span 0.65 eV, or 14% of r²SCAN+rVV10's value. RPBE, without dispersion, has the same sign as r²SCAN+rVV10."}], "rate_constants": {"about": "log₁₀ of rates in s⁻¹ over one saddle at one site, by harmonic transition-state theory. Each takes its method's energies, and r²SCAN+rVV10's quantum vibrations of the atoms that the zero-point terms cover, with those under 50 cm⁻¹ raised to that. The spread is that of the methods with dispersion. It isn't the whole error, since tunnelling, other paths, anharmonic motion and the other atoms' entropy are left out. None is given where a barrier is too low for the theory, or from a molecule that the method binds by under 3kT. They haven't been checked against measurements, and aren't rates of growth or etching.", "tables": [{"of": "From the path's start over the saddle. The molecule can desorb instead, so this doesn't rank gases by how readily they react.", "rates": [{"celsius": 100, "log10_per_second": {"r²SCAN+rVV10": 9.0, "HSE06-D3(BJ)": 9.0, "rev-vdW-DF2": 9.5, "RPBE": 11.5}, "spread_in_decades": 0.5}, {"celsius": 200, "log10_per_second": {"r²SCAN+rVV10": 9.8, "HSE06-D3(BJ)": 9.8, "rev-vdW-DF2": 10.2, "RPBE": 11.8}, "spread_in_decades": 0.4}, {"celsius": 300, "log10_per_second": {"r²SCAN+rVV10": 10.3, "HSE06-D3(BJ)": 10.4, "rev-vdW-DF2": 10.7, "RPBE": 12.0}, "spread_in_decades": 0.4}, {"celsius": 400, "log10_per_second": {"r²SCAN+rVV10": 10.7, "HSE06-D3(BJ)": 10.8, "rev-vdW-DF2": 11.0, "RPBE": 12.2}, "spread_in_decades": 0.3}]}]}, "notes": ["HSE06-D3(BJ)'s exact exchange is on VASP's coarser grid (PRECFOCK = Fast). "], "states": {"about": "All of these are r²SCAN+rVV10's, unless a key names another method. An atom's number is its place in the cell, and a bonded neighbour is any atom within about 1.3 times the sum of the covalent radii, which at a saddle can be a mere contact. Energies count from the surface before the step, with any arriving gas far away. An imaginary wavenumber is from DFT's curvature along a direction that the optimiser's model gave, so its size is roughly a lower limit. A slab's gap and edges are those of the whole thin slab at its k-points, surface states and underside included, so they aren't the material's own. Where a molecule has no bound empty level, its LUMO is a state of its box. The dipole is the whole cell's, and is positive where its positive end is on top. Bader's charges are from VASP's smooth valence density, in basins that critic2 found, and in tests lay up to 0.23 e from those of our DFT code (about 6% of Si's, and 10% of H's). ", "in_order": [{"state": "the surface before the step", "is": "a minimum", "lengths_Å": {"O125–Al138": 1.69}, "bonded_neighbours_Å": {"O125": "Al138 1.69, Al111 1.80, Al104 1.89", "Al138": "O129 1.69, O117 1.69, O125 1.69, Al75 3.17"}, "bader_charges_e": {"O125": -1.65, "Al138": 2.45}, "gap_eV": {"r²SCAN+rVV10": 5.36, "HSE06-D3(BJ)": 6.16}, "band_edges_from_the_vacuum_eV": {"r²SCAN+rVV10": {"highest_filled": -6.7, "lowest_empty": -1.34}, "HSE06-D3(BJ)": {"highest_filled": -7.43, "lowest_empty": -1.28}}, "dipole_e_Å": -0.02}, {"state": "the arriving gas", "is": "a molecule of ZrCl₄", "lengths_Å": {"Zr141–Cl142": 2.32}, "bonded_neighbours_Å": {"Zr141": "Cl144 2.32, Cl143 2.32, Cl142 2.32, Cl145 2.32", "Cl142": "Zr141 2.32"}, "bader_charges_e": {"Zr141": 2.34, "Cl142": -0.58}, "homo_lumo_gap_eV": {"r²SCAN+rVV10": 5.3, "HSE06-D3(BJ)": 6.2}}, {"state": "the path's start", "is": "a minimum", "energy_eV": -4.44, "lengths_Å": {"Zr141–O125": 2.22, "Cl142–Al138": 2.18, "Zr141–Cl142": 2.62, "O125–Al138": 1.81}, "bonded_neighbours_Å": {"O125": "Al138 1.81, Al111 1.92, Al104 2.04, Zr141 2.22", "Al138": "O129 1.69, O117 1.71, O125 1.81, Cl142 2.18", "Zr141": "O125 2.22, O118 2.22, O132 2.22, Cl145 2.45, Cl142 2.62, Cl143 2.62, Cl144 2.62", "Cl142": "Al138 2.18, Zr141 2.62"}, "bader_charges_e": {"O125": -1.59, "Al138": 2.46, "Zr141": 2.52, "Cl142": -0.72, "sum over the atoms from the gas": -0.26}, "gap_eV": {"r²SCAN+rVV10": 3.4, "HSE06-D3(BJ)": 4.49}, "dipole_e_Å": -0.58, "other_bonds_since_the_reactants": "O118–Zr141, O132–Zr141, Al134–Cl143 and Al139–Cl144 formed"}, {"state": "the saddle", "is": "a saddle", "energy_eV": -4.13, "lengths_Å": {"Zr141–O125": 2.01, "Cl142–Al138": 2.11, "Zr141–Cl142": 3.59, "O125–Al138": 1.87}, "angles_deg": {"Cl142–Zr141–O125": 65, "Al138–O125–Zr141": 111, "Zr141–Cl142–Al138": 62, "O125–Al138–Cl142": 111}, "bonded_neighbours_Å": {"O125": "Al138 1.87, Al111 2.01, Zr141 2.01", "Al138": "O129 1.70, O117 1.73, O125 1.87, Cl142 2.11", "Zr141": "O125 2.01, O118 2.18, O132 2.20, Cl145 2.38, Cl144 2.61, Cl143 2.63", "Cl142": "Al138 2.11"}, "bader_charges_e": {"O125": -1.5, "Al138": 2.46, "Zr141": 2.52, "Cl142": -0.81, "sum over the atoms from the gas": -0.35}, "gap_eV": {"r²SCAN+rVV10": 3.28, "HSE06-D3(BJ)": 4.28}, "dipole_e_Å": -0.7, "other_bonds_since_the_reactants": "O118–Zr141, O132–Zr141, Al134–Cl143 and Al139–Cl144 formed, and Al104–O125 parted"}, {"state": "the path's end", "is": "a minimum", "energy_eV": -4.14, "lengths_Å": {"Zr141–O125": 2.0, "Cl142–Al138": 2.12, "Zr141–Cl142": 3.91, "O125–Al138": 1.88}, "bonded_neighbours_Å": {"O125": "Al138 1.88, Al111 2.04, Zr141 2.00", "Al138": "O129 1.70, O117 1.74, O125 1.88, Cl142 2.12", "Zr141": "O125 2.00, O118 2.17, O132 2.18, Cl145 2.36, Cl144 2.59, Cl143 2.63", "Cl142": "Al138 2.12"}, "bader_charges_e": {"O125": -1.48, "Al138": 2.46, "Zr141": 2.52, "Cl142": -0.82, "sum over the atoms from the gas": -0.37}, "gap_eV": {"r²SCAN+rVV10": 3.29, "HSE06-D3(BJ)": 4.31}, "dipole_e_Å": -0.7, "other_bonds_since_the_reactants": "O118–Zr141, O132–Zr141, Al134–Cl143 and Al139–Cl144 formed, and Al104–O125 parted"}]}, "structures": {"about": "Positions in Å of the reacting groups and the atoms that hold them, with the vacuum along +z. The slab is periodic in its plane, so two bonded atoms may be printed a cell apart. The minima and saddles are r²SCAN+rVV10's.", "the path's start": "Al104 10.78 2.07 11.32; Al111 8.09 1.56 11.75; O117 11.42 -1.09 12.54; O118 10.53 3.51 12.76; O125 9.67 1.14 12.76; O129 8.58 -1.60 12.58; O132 12.15 1.58 12.76; Al134 13.58 2.64 13.08; Al138 9.87 -0.63 13.08; Al139 8.89 4.22 13.08; Zr141 10.78 2.07 14.44; Cl142 10.14 -0.34 15.22; Cl143 13.19 2.72 15.22; Cl144 9.01 3.84 15.22; Cl145 10.78 2.08 16.89", "the saddle": "Al104 10.85 2.12 11.22; Al111 8.11 1.52 11.80; O117 11.39 -1.08 12.54; O118 10.50 3.48 12.67; O125 9.59 1.00 13.06; O129 8.56 -1.62 12.56; O132 12.12 1.60 12.69; Al134 13.56 2.63 13.09; Al138 9.86 -0.83 13.32; Al139 8.90 4.24 13.07; Zr141 10.73 2.08 14.32; Cl142 10.08 -1.30 15.36; Cl143 13.12 2.66 15.24; Cl144 9.27 4.05 15.22; Cl145 10.44 1.57 16.62", "the path's end": "Al104 10.85 2.12 11.20; Al111 8.11 1.51 11.81; O117 11.38 -1.07 12.57; O118 10.49 3.48 12.64; O125 9.58 0.96 13.12; O129 8.56 -1.62 12.54; O132 12.12 1.60 12.68; Al134 13.56 2.64 13.09; Al138 9.85 -0.88 13.37; Al139 8.90 4.24 13.07; Zr141 10.74 2.09 14.29; Cl142 9.92 -1.58 15.36; Cl143 13.12 2.68 15.24; Cl144 9.30 4.04 15.23; Cl145 10.41 1.36 16.51"}, "run_times": ["search for the step's paths with the learned potential PET-MAD and D3(BJ) (145 atoms): 4,390 s on 16 vCPUs (AMD EPYC).", "first guesses at the step's saddles with the learned potential PET-MAD and D3(BJ) (145 atoms): 693 s on 16 vCPUs (AMD EPYC).", "searches for saddles and their ends with a learned potential, and not DFT, 3 runs (145 atoms): 23 to 70 s each on one shared H100.", "turning groups about their bonds, with no energies: 3 s on 4 vCPUs (AMD EPYC).", "relaxations with a learned potential, and not DFT, 2 runs (145 atoms): 23 to 35 s each on one shared H100.", "checks of the proposed structures with the learned potential PET-MAD and D3(BJ), 2 runs (145 atoms): 26 to 1,414 s each on 8 vCPUs (AMD EPYC, Intel Xeon).", "r²SCAN+rVV10 relaxation in VASP, with the learned potential PET-MAD choosing the steps, 7 runs (140 to 145 atoms): 344 to 558 s each on 32 vCPUs (AMD EPYC).", "r²SCAN+rVV10 single point in VASP, after a rough start in RPBE, 10 runs (140 to 145 atoms): 241 to 500 s each on 32 vCPUs (AMD EPYC, Intel Xeon).", "r²SCAN+rVV10 relaxation of a molecule in VASP, with the learned potential PET-MAD choosing the steps (5 atoms): 318 s on 8 vCPUs (Intel Xeon).", "r²SCAN+rVV10 single point of a molecule in VASP, after a rough start in RPBE (5 atoms): 165 s on 8 vCPUs (AMD EPYC).", "r²SCAN+rVV10 search for saddles and their ends in VASP, with the learned potential PET-MAD choosing the steps (145 atoms): 4,836 s on 32 vCPUs (AMD EPYC).", "search for the lowest product with the learned potential PET-MAD and D3(BJ) (145 atoms): 520 s on 16 vCPUs (AMD EPYC).", "rev-vdW-DF2 single point in VASP, after a rough start in RPBE, 5 runs (140 to 145 atoms): 259 to 615 s each on 16 vCPUs (AMD EPYC, Intel Xeon).", "RPBE single point in VASP, after a rough start in RPBE, 5 runs (140 to 145 atoms): 187 to 494 s each on 16 vCPUs (AMD EPYC, Intel Xeon).", "HSE06-D3(BJ) single point in VASP, after a rough start in RPBE, 5 runs (140 to 145 atoms): 375 to 1,036 s each on 32 vCPUs (AMD EPYC, Intel Xeon).", "rev-vdW-DF2 single point of a molecule in VASP, after a rough start in RPBE (5 atoms): 103 s on 8 vCPUs (AMD EPYC).", "RPBE single point of a molecule in VASP, after a rough start in RPBE (5 atoms): 34 s on 8 vCPUs (AMD EPYC).", "HSE06-D3(BJ) single point of a molecule in VASP, after a rough start in RPBE (5 atoms): 48 s on 8 vCPUs (AMD EPYC).", "r²SCAN+rVV10 force constants by finite differences in VASP, 4 runs (140 to 145 atoms): 4,269 to 5,777 s each on 32 vCPUs (AMD EPYC, Intel Xeon).", "r²SCAN+rVV10 force constants by finite differences in VASP (5 atoms): 1,954 s on 8 vCPUs (AMD EPYC)."]}